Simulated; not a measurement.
{"formula": "La3Rh7Sb4", "space_group": "C2/m", "property": "Mössbauer parameters", "of": {"nucleus": "121Sb"}, "method": {"name": "r²SCAN", "program": "dft", "known_error": "In our tests its isomer shifts missed 16 measured ones by 0.5 mm/s on average, and its quadrupole couplings missed 83 measured ones of various elements, three of them Sb's, by 10% in the median."}, "notes": ["The parameters are for atoms at rest. Velocities are for the γ ray of 37.13 keV. The coupling is eQVzz, for the ground level's tabulated quadrupole moment Q of −543 mb (Stone, IAEA, INDC(NDS)-0833, 2021). A site's number counts its element's sites in the structure's order.", "The isomer shift is against InSb, from the density at the nucleus by a straight line that is fitted to the measured shifts of 16 sites. In our tests that line put InSb itself at +0.47 mm/s, and not at zero. How well it ranks similar crystals hasn't been tested.", "Spin–orbit coupling is left out, which can move the gradients at and beside Sb. In our tests it moved some heavy elements' by next to nothing, and Bi's in Bi₂Se₃ by over half."], "structure": {"cell": {"a": 16.384, "b": 4.359, "c": 9.752, "beta": 125.3}, "sites": [["La", "2a", 0, 0, 0], ["La", "4i", 0.336, 0, 0.3251], ["Rh", "2c", 0, 0, 0.5], ["Rh", "4i", 0.1309, 0, 0.8613], ["Rh", "4i", 0.3021, 0, 0.6599], ["Rh", "4i", 0.4982, 0, 0.719], ["Sb", "4i", 0.1181, 0, 0.3892], ["Sb", "4i", 0.3261, 0, 0.9586]], "relaxed_in": "r²SCAN", "starting_structure": "a calculated one from the Alexandria database"}, "values": {"sites": {"Sb1": {"isomer_shift_mm_per_s": 1.95, "quadrupole_coupling_mm_per_s": -1.84, "Vzz_1e21_V_per_m2": 4.19, "asymmetry": 0.19, "Vzz_axis": "at 60° to its shortest bond (to Rh)"}, "Sb2": {"isomer_shift_mm_per_s": 1.66, "quadrupole_coupling_mm_per_s": -3.79, "Vzz_1e21_V_per_m2": 8.65, "asymmetry": 0.44, "Vzz_axis": "along a"}}, "mean_isomer_shift_mm_per_s": 1.81}, "ground_state": {"method": "r²SCAN", "program": "dft", "energy_above_hull_meV_per_atom": 27, "magnetic_order": "none"}, "notes_on_the_results": {"notes": ["By Löwdin's projections, Sb1's valence shell holds 1.47 s and 3.39 p electrons, of which the p orbital along the axis of Vzz holds 1.13 electrons, and the two across it 1.13 each on average; Sb2's valence shell holds 1.49 s and 3.38 p electrons, of which the p orbital along the axis of Vzz holds 1.10 electrons, and the two across it 1.14 each on average. These counts move charge from anions to cations, so they compare only between sites with like neighbours, and to about 0.03 electron. In our tests an imbalance of under 0.2 electron followed the gradient poorly. In a few test crystals an s electron was worth about −19 mm/s of shift, and a p electron +1."]}, "run_times": {"this_property": ["r²SCAN single point with electric field gradients, 2 runs (14 atoms): 20 s (324 k-points) and 55 s (675 k-points) on 16 vCPUs (Intel Xeon).", "r²SCAN single point (14 atoms, 324 k-points): 45 s on 16 vCPUs (Intel Xeon).", "Together these used 32 vCPU-minutes."]}}